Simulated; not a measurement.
{"formula": "K3TlCr2O8", "space_group": "P-3m1", "property": "relaxed structure and formation energy", "method": {"name": "r²SCAN", "program": "our DFT code", "known_error": "On oxides and halides in our tests, it missed measured formation enthalpies by 0.07 eV per atom and volumes by 1% on average. Its competing phases and elements may have used any of our builds. Put on one zero, their energies agreed within 0.13 meV per atom in nine of ten, but about one magnetic run in fifty ended in another state."}, "notes": ["A learned potential took the relaxation's first steps, and DFT finished it. No distortion of lower symmetry was looked for, except any that an order of spins or orbitals brings, so the crystal may be unstable against one.", "The values with spin–orbit coupling rest on a further run, with no atom moved. All the others leave it out. In our tests on six compounds, our DFT code and VASP differed by 0.01 eV per atom on average in the coupling's effect on the formation energy.", "The hull is built from a list of measured and predicted phases of these elements, in the same method. Most of those were relaxed by a learned potential and then loosely by DFT, which in a few left the potential's cell as it was.", "In our tests the cohesive energies of 22 transition metals missed by 0.4 eV per atom on average, and a compound carries its elements' errors in proportion.", "Without spin–orbit coupling, which lowers free atoms of Tl, Pb, Bi and Po, the cohesive energy is too high.", "A label such as K1 counts that element's sites, in the structure's order.", "Our list of phases has no other structure of this formula, so none was compared.", "In a chromate or an alkali metal's vanadate, the gap in r²SCAN can be too wide, as four were by 15 to 23% in our tests."], "values": {"formation_energy_eV_per_atom": -1.954, "energy_above_hull_meV_per_atom": 44, "cohesive_energy_eV_per_atom": 4.41, "band_gap_eV": 2.64, "gap_is_direct": false, "least_direct_gap_eV": 2.76, "density_g_per_cm3": 3.67, "volume_Å3_per_atom": 17.88, "magnetic_order": "none", "formation_energy_with_spin_orbit_eV_per_atom": -1.941, "band_gap_with_spin_orbit_eV": 2.61, "least_direct_gap_with_spin_orbit_eV": 2.69, "dimensions_of_bonding": 3, "is_polar": false, "nearest_neighbours_Å": {"Cr–O": 1.62, "K–O": 2.54, "Tl–O": 2.67}, "neighbours": {"K1": "12 O (6 at 2.89 and 6 at 3.43 Å)", "K2": "7 O (1 at 2.54 and 6 at 2.99 Å)", "Tl": "6 O at 2.67 Å", "Cr": "4 O (1 at 1.62 and 3 at 1.65 Å) [CrO₄ tetrahedron]", "O1": "1 Cr at 1.62 Å and 4 K (1 at 2.54 and 3 at 3.43 Å)", "O2": "1 Cr at 1.65 Å, 1 Tl at 2.67 Å and 3 K (1 at 2.89 and 2 at 2.99 Å)"}, "shortest_distances_of_other_pairs_Å": {"K–Cr": 3.54, "K–Tl": 3.77}, "lowest_mixture_of_other_formulas": [{"formula": "K2CrO4", "space_group": "Pnma", "share_of_atoms": 0.75, "formation_energy_eV_per_atom": -2.149, "structure_is_from": "the Materials Project"}, {"formula": "Tl2CrO4", "space_group": "C2/m", "share_of_atoms": 0.25, "formation_energy_eV_per_atom": -1.543, "structure_is_from": "the Materials Project"}], "energy_above_that_mixture_meV_per_atom": 44}, "structure": {"cell": {"a": 5.933, "c": 8.213}, "sites": [["K", "1a", 0, 0, 0], ["K", "2d", "1/3", "2/3", 0.3072], ["Tl", "1b", 0, 0, 0.5], ["Cr", "2d", "1/3", "2/3", 0.8003], ["O", "2d", "1/3", "2/3", 0.9976], ["O", "6i", 0.1824, 0.8176, 0.7316]], "relaxed_in": "r²SCAN", "before_relaxation": {"source": "a calculated one from the Alexandria database", "space_group": "P-3m1", "cell": {"a": 6.11, "c": 8.278}, "sites": [["K", "1a", 0, 0, 0], ["K", "2d", "1/3", "2/3", 0.3046], ["Tl", "1b", 0, 0, 0.5], ["Cr", "2d", "1/3", "2/3", 0.7953], ["O", "2d", "1/3", "2/3", 0.9942], ["O", "6i", 0.1842, 0.8158, 0.7266]]}}, "notes_on_the_results": {"notes": ["Through its 6 O, Tl shares corners with 6 Cr. Through its 4 O, Cr shares corners with 3 Tl. That count leaves out K.", "The formation energy is relative to bcc K, hcp Tl, antiferromagnetic bcc Cr and O₂ molecules.", "No moments survive from a start with parallel spins.", "The band gap is indirect, from K to L. The least direct gap lies at a point near k = (0.39, 0.22, 0.47). Here k is in the reciprocal axes of the conventional cell."]}, "run_times": {"relaxation_and_ground_state": ["The learned potential PET-OMat, first guess at the structure, which DFT may not use (14 atoms): 14 s on 4 vCPUs (Intel Xeon).", "Our DFT code, r²SCAN single point, 3 runs (14 atoms): from 8 s (36 k-points) to 15 s (240 k-points) on 4 vCPUs (Intel Xeon), summing to 33 s.", "Our DFT code, r²SCAN relaxation (14 atoms, 36 k-points, 7 steps): 12 s on 4 vCPUs (Intel Xeon).", "Our DFT code, r²SCAN single point with band energies, 3 runs (14 atoms, 36 k-points): from 9 s (bands at 12 k-points) to 19 s (bands at 47 k-points) on 4 vCPUs (Intel Xeon), summing to 42 s.", "Our DFT code, r²SCAN+SOC single point with band energies (14 atoms, 36 k-points, bands at 11 k-points): 11 s on 16 vCPUs (Intel Xeon).", "Together these used 9.7 vCPU-minutes."]}}